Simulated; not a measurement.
{"formula": "MgInGa", "space_group": "F-43m", "property": "Bader charges", "method": {"name": "r²SCAN, with Bader's analysis of the density", "program": "our DFT code", "known_error": "In our tests on over 100 crystals, our DFT code's and VASP's mean charges of an element differed by 0.01 e in the median, and by about 0.3 e at most, in perchlorates, where our DFT code's match a calculation with all the electrons."}, "notes": ["A Bader charge is not an oxidation state: in a salt it's usually smaller, and in an alloy it also counts how the atoms share the space.", "Our own script averages the atoms' charges, and gives any maximum of the density on a bond between two like atoms of a non-metal or metalloid to those atoms.", "Electrons between the atoms, as in an electride, count as an atom's unless the density has a maximum there."], "values": {"mean_charges_e": {"Mg": 1.53, "In": -0.23, "Ga": -1.31}, "mean_basin_volumes_Å3": {"Mg": 7.6, "In": 29.9, "Ga": 30.2}}, "structure": {"cell": {"a": 6.47}, "sites": [["Mg", "4a", 0, 0, 0], ["In", "4b", 0.5, 0.5, 0.5], ["Ga", "4c", 0.25, 0.25, 0.25]], "relaxed_in": "r²SCAN", "starting_structure": "a calculated one from the Alexandria database"}, "ground_state": {"method": "r²SCAN", "program": "our DFT code", "energy_above_hull_meV_per_atom": 0, "magnetic_order": "none"}, "run_times": {"this_property": ["Our DFT code, r²SCAN single point with Bader charges (3 atoms, 15×15×15 k-mesh): 10 s on 4 vCPUs (AMD EPYC)."]}}